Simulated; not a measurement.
{"formula": "Na2CuMgF6", "space_group": "P2_1/c", "property": "effective masses", "method": {"name": "r²SCAN without spin–orbit coupling or phonons, as the bare bands' conductivity masses, averaged over each edge's carriers at 300 K", "program": "The DFT code and BoltzTraP2 26.3.1"}, "notes": ["A carrier's mass is the harmonic mean over directions.", "The distance to the next band is the least at one k-point, among the states within 0.1 eV of the edge.", "A density-of-states mass is that of one band with both spins which would hold as many carriers.", "Spin–orbit coupling splits a degenerate valence top, and can make the holes' density-of-states mass lighter.", "The moments are held in their order, which a real crystal may have lost at 300 K. Another order, even of nearly the same energy, can halve or double a heavy mass.", "Values are capped at 50 mₑ. A heavier mass is only rough, and the interpolation's noise can make it far too light.", "The remaining notes are on the crystal's structure and ground state.", "r²SCAN can choose the wrong magnetic order, or give one to a crystal that really has none."], "caution": "Some of these results are doubtful; see the notes after them.", "structure": {"cell": {"a": 5.399, "b": 5.606, "c": 9.152, "beta": 125.41}, "sites": [["Na", "4e", 0.2687, 0.059, 0.7531], ["Cu", "2a", 0, 0, 0], ["Mg", "2d", 0.5, 0, 0.5], ["F", "4e", 0.1437, 0.0331, 0.2429], ["F", "4e", 0.2573, 0.6911, 0.0536], ["F", "4e", 0.3624, 0.206, 0.0501]], "relaxed_in": "r²SCAN", "starting_structure": "a calculated one from the Alexandria database"}, "values": {"electron_mass_mₑ": 8.5, "electron_masses_by_direction_mₑ": {"along b": 7.2, "at 7° from c": 7.6, "at 7° from the normal to the bc plane": 12}, "electron_density_of_states_mass_mₑ": 4.3, "effective_density_of_conduction_states_at_300_K_per_cm3": 2.3e+20, "conduction_bottom_at": "Γ", "distance_to_the_next_conduction_band_of_its_spin_eV": 0.0, "distance_to_the_conduction_bottom_of_the_other_spin_eV": 3.48, "hole_mass_mₑ": 24, "hole_masses_by_direction_mₑ": {"along b": 10, "along a": 40, "normal to the ab plane": "over 50"}, "hole_density_of_states_mass_mₑ": 18, "effective_density_of_valence_states_at_300_K_per_cm3": 2e+21, "valence_top_at": "Γ", "distance_to_the_next_valence_band_of_its_spin_eV": 0.0, "distance_to_the_valence_top_of_the_other_spin_eV": 0.72}, "ground_state": {"method": "r²SCAN", "program": "dft", "energy_above_hull_meV_per_atom": 20, "magnetic_order": "ferromagnetic", "kind_of_order_is_decided_in_this_method": false}, "notes_on_the_results": {"notes": ["Holes, whose edge lies at Γ: 10.0 mₑ along b, 39.6 along a and 11000 normal to the ab plane, with a harmonic mean of 23.9. Their density-of-states mass, that of one band with both spins which would hold as many carriers as all their valleys do, is 18.4 mₑ. Two bands of one spin meet at the edge, to within 5 meV. The other spin's edge lies about 0.72 eV lower.", "The gap of these bands, 1.06 eV, is well under HSE06's, 4.39, but HSE06 can overstate the gaps of such compounds, so either may be the nearer.", "The remaining notes are on the crystal's structure and ground state.", "The magnetic order is undecided, since the lowest states are too close to rank with confidence.", "The gap depends on the order: in r²SCAN and on the same k-points, another state, with opposed spins and no net moment, has a gap that is 0.09 eV wider.", "Without a U, the gap in r²SCAN of a compound with moments on an open d shell can be several times too narrow."], "on_the_method": {"known_error": "We have no test on magnets or on bands as narrow as its electrons' and holes', whose masses depend strongly on the functional, and whose real carriers often hop as small polarons."}}, "run_times": {"this_property": ["r²SCAN single point with band energies, 5 runs (20 atoms, 200 k-points, spin-polarised): from 18 s to 68 s (both of those: bands at 320 k-points) on 16 vCPUs, summing to 3.5 min.", "BoltzTraP2, band interpolation and Boltzmann transport (20 atoms, 4 bands, 187 irreducible k-points): 3 s on 4 vCPUs (AMD EPYC).", "Together these used 56 vCPU-minutes."]}}